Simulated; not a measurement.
{"formula": "KTiBr3", "space_group": "P1", "property": "orbital make-up of the electronic states", "method": {"name": "r²SCAN+U+rVV10 (U = 1.4 eV on Ti), with Löwdin's projections of the states", "program": "our DFT code", "known_error": "In our tests on eleven compounds of Cr to Ni, VASP's U, which acts on other orbitals than our DFT code's, gave the d states 1 to 9 points more of the valence edge, in one made the lowest empty state another band's, and moved the d states' centre up by up to 0.4 eV and the anion's p down by up to 0.6 in the five where those were compared, while another choice of orbitals often changes a share by 10 to 60% of itself."}, "notes": ["Our DFT code projects the states on free atoms' orbitals, made orthogonal by Löwdin's method, and our own script averages over energy, so counts and shares are approximate.", "A shell's centre is the mean energy of the middle 80% of its filled states, over all its element's atoms, and its marks are the means around their 10% and 90% points. Its count includes its share of the bonds, so a formally empty shell has one too.", "Energies are from the valence-band top, and states are counted down to −17 eV. A shell may have gaps between its marks, so its centre is a mean and needn't be a level. Weight in a distant band can pull a mark far out, and the centre too.", "The U lowers the filled states of the shell that it acts on and raises the empty ones, so these figures depend on its size.", "The shares of the highest filled and the lowest empty state are means over any states that are degenerate with them. Those within 0.3 eV can differ, since a flatter band nearby can outweigh that state.", "The rest of the states lies in shells that aren't named, such as most elements' outer s, or in no orbital, as between the atoms. Most metals' empty p shells aren't projected on, so their neighbours' counts and shares take in part of that weight.", "These states are calculated without spin–orbit coupling, which would split Br 4p.", "The remaining notes are on the crystal's structure and ground state.", "In our tests on five chlorides and bromides, the gap in r²SCAN with a U was up to 1.5 eV too narrow.", "r²SCAN+U+rVV10 can choose the wrong magnetic order, or give one to a crystal that really has none.", "With a U, an order of the d orbitals can distort a crystal far more than it really does."], "caution": "The crystal's structure or ground state is in some doubt; see the notes after the results.", "structure": {"cell": {"a": 6.526, "b": 12.652, "c": 12.676, "alpha": 60.14, "beta": 89.93, "gamma": 89.94}, "sites": [["K", "1a", 0, 0, 0], ["K", "1a", 0.0006, 0.3114, 0.3479], ["K", "1a", 0.0021, 0.6487, 0.663], ["K", "1a", 0.4991, 0.6407, 0.34], ["K", "1a", 0.5006, 0.3283, 0.9923], ["K", "1a", 0.5034, 0.9918, 0.677], ["Ti", "1a", 0.138, 0.9854, 0.3363], ["Ti", "1a", 0.1387, 0.6534, 0.0031], ["Ti", "1a", 0.336, 0.3197, 0.6704], ["Ti", "1a", 0.6371, 0.653, 0.0041], ["Ti", "1a", 0.6396, 0.9861, 0.3361], ["Ti", "1a", 0.836, 0.3201, 0.6704], ["Br", "1a", 0.0844, 0.4969, 0.5077], ["Br", "1a", 0.0869, 0.1573, 0.6555], ["Br", "1a", 0.0895, 0.3073, 0.8466], ["Br", "1a", 0.3843, 0.4659, 0.1516], ["Br", "1a", 0.3859, 0.7982, 0.4775], ["Br", "1a", 0.3881, 0.6934, 0.8162], ["Br", "1a", 0.389, 0.0338, 0.1484], ["Br", "1a", 0.3889, 0.8008, 0.0442], ["Br", "1a", 0.3897, 0.1266, 0.384], ["Br", "1a", 0.585, 0.333, 0.4938], ["Br", "1a", 0.5862, 0.4831, 0.6842], ["Br", "1a", 0.5895, 0.1427, 0.8325], ["Br", "1a", 0.885, 0.5131, 0.9551], ["Br", "1a", 0.8852, 0.8386, 0.2952], ["Br", "1a", 0.8872, 0.6056, 0.1913], ["Br", "1a", 0.8881, 0.947, 0.5232], ["Br", "1a", 0.8897, 0.8411, 0.8627], ["Br", "1a", 0.8907, 0.1732, 0.188]], "relaxed_in": "r²SCAN+U+rVV10 (U = 1.4 eV on Ti)", "starting_structure": "a calculated one from the Materials Project"}, "values": {"filled_shells": {"K 3p": {"electrons_per_atom": 6.0, "centre_eV": -14.28, "lower_mark_eV": -14.3, "upper_mark_eV": -14.2}, "Ti 3d": {"electrons_per_atom": 2.7, "centre_eV": -1.32, "lower_mark_eV": -4.9, "upper_mark_eV": 0.0}, "Br 4p": {"electrons_per_atom": 5.6, "centre_eV": -3.6, "lower_mark_eV": -4.8, "upper_mark_eV": -2.6}}, "shares_within_0.3_eV_of_the_valence_band_top_percent": {"Ti 3d": 85, "Br 4p": 13, "the rest": 2}, "shares_within_0.3_eV_of_the_conduction_band_bottom_percent": {"Ti 3d": 92, "Br 4p": 5, "the rest": 4}, "shares_of_the_highest_filled_state_percent": {"Ti 3d": 85, "Br 4p": 14, "the rest": 1}, "shares_of_the_lowest_empty_state_percent": {"Ti 3d": 92, "Br 4p": 5, "the rest": 4}}, "ground_state": {"method": "r²SCAN+U+rVV10", "program": "our DFT code", "energy_above_hull_meV_per_atom": 0, "magnetic_order": "ferrimagnetic"}, "notes_on_the_results": {"notes": ["The highest energy at which K 3p holds most of the states is −14.20 eV, and the next band begins 8.60 eV above that.", "The remaining notes are on the crystal's structure and ground state.", "The crystal's relaxation moved far from the starting structure.", "The crystal's structure is within 0.1 Å of space group P6_3.", "The crystal's relaxation began in space group P6_3 with 30 atoms in the primitive cell, and didn't keep that symmetry.", "Its opposed Ti moments are equal, as in an antiferromagnet, and it counts as ferrimagnetic only because no symmetry relates their sites.", "The electrons with a U may settle in several states, and this is the lowest that a search found in this cell."]}, "run_times": {"this_property": ["Our DFT code, r²SCAN+U+rVV10 single point with density of states (30 atoms, 36 k-points, 225-point k-mesh for the density of states, spin-polarised): 14 min on 16 vCPUs (AMD EPYC)."]}}